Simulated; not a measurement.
{"formula": "CaNi4O8", "space_group": "R-3m", "property": "a calculation that gave no result", "of": {"calculation": "a search for hops in a learned potential", "settings": {"ion": "O", "by": "interstitial"}}, "method": {"name": "a search for hops in a learned potential, for the crystal as relaxed in r²SCAN+U (U = 2.4 eV on Ni)", "program": "UPET 0.3.1, and the DFT code"}, "notes": ["The remaining notes are on the crystal's structure and ground state.", "In our tests on oxides of divalent Mn or Ni, the gap in r²SCAN with a U was mostly too narrow, by up to 1.8 eV.", "r²SCAN+U can choose the wrong magnetic order, or give one to a crystal that really has none."], "structure": {"cell": {"a": 5.662, "c": 16.746}, "sites": [["Ca", "3a", 0, 0, 0], ["Ni", "3b", 0, 0, 0.5], ["Ni", "9d", 0.5, 0, 0.5], ["O", "6c", 0, 0, 0.2233], ["O", "18h", 0.1557, 0.8443, 0.1073]], "relaxed_in": "r²SCAN+U (U = 2.4 eV on Ni)", "starting_structure": "a calculated one from the Materials Project"}, "ground_state": {"method": "r²SCAN+U", "program": "dft", "energy_above_hull_meV_per_atom": 24, "magnetic_order": "antiferromagnetic"}, "notes_on_the_results": {"notes": ["No barrier is given for interstitial O, since the search in the learned potential failed to reach the saddle of a hop that may decide the barrier. So DFT had no sound path to calculate. The search ran in the learned potential PET-OMat, in a supercell of 104 atoms that repeats every 11.3 Å, with the crystal's lattice held. The interstitial and its saddles were then relaxed again in a cell of 312 atoms (12.9 Å), whose energies are given. The potential has no notion of charge. The interstitial can rest in several forms. Form A is at (0.67, 0.33, 0.02), with 1 O at 1.31 Å. Form B, which is 0.30 eV higher, is a pair of O atoms 1.32 Å apart that share one O1 site. Form C, which is 0.60 eV higher, is at (0.21, 0.41, 0.02), with 1 O at 1.33 Å. Energies are counted from the interstitial's lowest form. The interstitial's lowest hops are one from form A to form B, in which the interstitial only turns in place, 2 atoms moving by 0.93 and 0.78 Å, with its saddle at 0.33 eV; one from form A to form A, in which 2 atoms move together, by 3.19 and 3.16 Å, at 1.65 eV; one from form A to form A, of 3.32 Å, at 2.06 eV; one from form B to form B, in which 4 atoms move, but not in step, by 3.13, 2.37, 0.78 and 0.78 Å, at 3.82 eV. Of 40 candidate hops, 6 were followed to a saddle, and 2 of those proved to be several hops in a row. The search dropped 2 of the 40 beforehand, for lying over about 5 eV halfway or for sliding to another resting place. As the potential relaxes them, without DFT, the hops that it followed to a saddle cross the crystal in the ab plane at 1.65 eV, which is at best an upper limit. That figure doesn't count as a value. Halfway along, and roughly relaxed by the potential in the smaller cell, one hop whose saddle wasn't reached lies at 0.84 eV. The search broke down there, so that is no result. Its band had its highest image at 4.86 eV when given up, which is no result either. Every barrier, place, length and energy here, but the perfect crystal's, comes from structures that the learned potential relaxed and DFT didn't. Fixed settings of the search for hops, unless a run says otherwise: BFGS relaxes the defect's forms to 0.015 eV/Å or for 150 steps, whichever comes first. Each hop is first relaxed halfway along, in up to 5 of the roomiest ways past the atoms in between. Only hops that may bear on a barrier, and a few more, get a band, by one of those ways. Another way gets one only if its middle lies below that band's top, so a lower way can be missed. A band starts with 5 to 9 images between its ends, and has springs of 1 eV/Å² and the improved tangent. FIRE moves it to 0.3 eV/Å or for 25 steps, and then, with its top image climbing and looser limits for the others, to 0.04 eV/Å or for 80 steps. A band that passes a resting place is split there. A top image that hasn't settled is then moved on its own, by BFGS. A hop is given up if its ends relax to other places, if over 0.12 eV/Å is left on its top image, or if an atom jumps over 2.2 Å between images. In a larger cell BFGS relaxes each form and saddle to 0.01 eV/Å or for 110 steps, with a saddle kept from moving along its unstable mode, or along its band if none is found. It counts as lost there if its fastest atom's distance to one of its 4 nearest neighbours changes by over 0.3 Å. Any band still running 120 minutes into the search is stopped, and so is any relaxation at 180 minutes. Fixed settings of the denser bands in PET-OMat: up to 12 hops that still have no saddle, and may decide the easiest path or the barrier that was asked for, get such bands from two starts, and keep the lower. Those have 7 to 35 images between their ends, whatever number the run has set, and springs of 5 eV/Å². FIRE moves them whole for up to 250 steps, and only then do their top images climb, by BFGS. They are given up 220 minutes into the search, and in this potential the search's other two limits on time are 180 minutes longer than usual. Within one search, any second potential only recalculates the energies, with no atom moved, and its figures aren't given here."]}, "run_times": {"this_calculation": ["The learned potential PET-OMat, relaxations and nudged elastic bands for an interstitial's hops, then single points of the smaller cell in MACE-MPA-0 (105 atoms, at least 6 paths, minima and saddles relaxed again with 313 atoms): 3.9 h on 16 vCPUs (AMD EPYC)."]}}